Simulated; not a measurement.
{"formula": "InHfS2", "space_group": "R-3m", "property": "Bader charges", "method": {"name": "r²SCAN, with Bader's analysis of the density", "program": "our DFT code", "known_error": "In our tests on over 100 crystals, our DFT code's and VASP's mean charges of an element differed by 0.01 e in the median, and by about 0.3 e at most, in perchlorates, where our DFT code's match a calculation with all the electrons."}, "notes": ["A Bader charge is not an oxidation state: in a salt it's usually smaller, and in an alloy it also counts how the atoms share the space.", "Our own script averages the atoms' charges, and gives any maximum of the density on a bond between two like atoms of a non-metal or metalloid to those atoms.", "Electrons between the atoms, as in an electride, count as an atom's unless the density has a maximum there.", "The values leave out spin–orbit coupling."], "values": {"mean_charges_e": {"In": 0.3, "Hf": 2.12, "S": -1.21}, "mean_basin_volumes_Å3": {"In": 33.1, "Hf": 12.2, "S": 26.5}}, "structure": {"cell": {"a": 3.557, "c": 26.922}, "sites": [["In", "3a", 0, 0, 0], ["Hf", "3b", 0, 0, 0.5], ["S", "6c", 0, 0, 0.1112]], "relaxed_in": "r²SCAN", "starting_structure": "a calculated one from the Alexandria database"}, "ground_state": {"method": "r²SCAN", "program": "our DFT code", "energy_above_hull_meV_per_atom": 49, "magnetic_order": "none"}, "run_times": {"this_property": ["Our DFT code, r²SCAN single point with Bader charges (4 atoms, 2,700 k-points): 25 s on 4 vCPUs (AMD EPYC)."]}}